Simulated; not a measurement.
{"formula": "K2SO4", "space_group": "Pnma", "property": "Seebeck coefficient against doping and temperature", "of": {"carriers": "electrons"}, "method": {"name": "Boltzmann equation at a constant relaxation time, on HSE06's bands with spin–orbit coupling, as our own script fitted them to its levels and r²SCAN's", "program": "The DFT code and BoltzTraP2 26.3.1", "known_error": "In our only tests with gaps over 1 eV in r²SCAN, on three oxides and TiCoSb, whose gaps reach 2.2 eV, it fell short of all 14 measured coefficients, typically by a third. Our checks add no k-points between the lines that a note describes, so a value can occasionally be off by several times what they show, above all where many bands cross near an edge, as in a supercell."}, "notes": ["Each mass is that of one parabolic band with as many electrons and the same conductivity or Seebeck coefficient.", "The values without an axis are for grains of all orientations side by side.", "While one sign of carrier conducts, the coefficient depends on how the relaxation time changes with energy, and not on its length. The second set of values has scattering in proportion to the density of states, which in doped crystals missed measurements by more, nearly always falling short, and sometimes had the wrong sign.", "The highest power factor is sought among the dopings of 10¹⁷ to 10²¹ per cm³ that give the coefficient the carriers' own sign, and leave the Fermi level within 0.5 eV of the gap.", "Doping only moves the Fermi level in the static crystal's bands, which is crude at 10²¹ per cm³. Phonon drag and polarons are left out, and whether the crystal can be so doped or so heated isn't calculated.", "The remaining notes are on the crystal's structure and ground state.", "The gap in r²SCAN is typically 20 to 30% too narrow, by our tests."], "caution": "The crystal's structure or ground state is in some doubt; see the notes after the results.", "values": {"net_doping_per_cm3": [1e+18, 1e+19, 1e+20, 1e+21], "seebeck_coefficient_microvolt_per_K": {"300 K": [-407, -216, -70, null], "600 K": [-497, -302, -126, null], "900 K": [-550, -353, -168, null]}, "seebeck_coefficient_with_scattering_by_density_of_states_microvolt_per_K": {"300 K": [-363, -176, -47, null], "600 K": [-452, -257, -92, null], "900 K": [-503, -307, -128, null]}, "seebeck_coefficient_by_axis_microvolt_per_K": {"a": {"300 K": [null, null, -71, null], "600 K": [-497, -302, -126, null], "900 K": [-550, -353, -168, null]}, "b": {"300 K": [-407, -216, -70, null], "600 K": [-497, -301, -126, null], "900 K": [-550, -353, -168, null]}, "c": {"300 K": [null, null, -70, null], "600 K": [null, null, -126, null], "900 K": [-550, -353, -169, null]}}, "conductivity_over_relaxation_time_1e18_per_ohm_m_s": {"300 K": [0.054, 0.54, 5.3, null], "600 K": [0.054, 0.53, 5.3, null], "900 K": [0.053, 0.53, 5.2, null]}, "conductivity_over_relaxation_time_by_axis_1e18_per_ohm_m_s": {"a": {"300 K": [null, null, 5.5, null], "600 K": [0.055, 0.55, 5.4, null], "900 K": [0.054, 0.54, 5.3, null]}, "b": {"300 K": [0.054, 0.53, 5.2, null], "600 K": [0.053, 0.53, 5.2, null], "900 K": [0.052, 0.52, 5.1, null]}, "c": {"300 K": [null, null, 5.3, null], "600 K": [null, null, 5.2, null], "900 K": [0.052, 0.52, 5.1, null]}}, "fermi_level_above_the_conduction_band_bottom_eV": {"300 K": [-0.06, 0.01, 0.15, null], "600 K": [-0.17, -0.04, 0.13, null], "900 K": [-0.3, -0.12, 0.11, null]}, "conductivity_mass_in_electron_masses": {"300 K": [0.52, 0.52, 0.53, null], "600 K": [0.53, 0.53, 0.54, null], "900 K": [0.54, 0.54, 0.55, null]}, "seebeck_mass_in_electron_masses": {"300 K": [0.51, 0.51, 0.52, null], "600 K": [0.52, 0.52, 0.52, null], "900 K": [0.52, 0.52, 0.52, null]}, "highest_power_factor_over_relaxation_time_1e10_W_per_m_K2_s": {"300 K": 3.0, "600 K": 8.4, "900 K": 15}, "doping_at_that_power_factor_per_cm3": {"300 K": 3e+19, "600 K": 9e+19, "900 K": 2e+20}, "seebeck_coefficient_at_that_power_factor_microvolt_per_K": {"300 K": -130, "600 K": -134, "900 K": -134}, "gap_of_these_bands_eV": 7.36}, "structure": {"cell": {"a": 7.459, "b": 5.74, "c": 10.038}, "sites": [["K", "4c", 0.0115, 0.25, 0.2013], ["K", "4c", 0.3295, 0.25, 0.9105], ["S", "4c", 0.2672, 0.25, 0.58], ["O", "4c", 0.2013, 0.25, 0.4399], ["O", "4c", 0.4652, 0.25, 0.5834], ["O", "8d", 0.1976, 0.0388, 0.6482]], "relaxed_in": "r²SCAN", "starting_structure": "a measured one from the Crystallography Open Database"}, "ground_state": {"method": "r²SCAN", "program": "dft", "energy_above_hull_meV_per_atom": 0, "magnetic_order": "none"}, "notes_on_the_results": {"notes": ["The bands are r²SCAN's, corrected by a fit to HSE06's own levels at 36 k-points. Near the edges the fit misses a point that is left out of it by about 1 meV, on average.", "The bands have a gap of 7.36 eV, against a gap of 6.29 eV in r²SCAN with spin–orbit coupling.", "Within 0.3 eV of their bottom, the conduction bands have minima at Γ (one valley).", "The sums count the calculated bands' states within 1.2 eV of the band edges, with BoltzTraP2's limit on the Fermi function's argument (fd._FD_XMAX) set to 60. For the second set, our script finds the mean squared velocity at each energy in bins of 0.005 meV, on up to eight randomly shifted k-meshes.", "BoltzTraP2 interpolated the bands from 219 k-points that symmetry leaves distinct, and misses further points near the edges by about 1 meV. The crystal's lattice planes lie up to 10.0 Å apart, so each k-point near a band edge was put on a line of 12 across the zone, at right angles to those planes. As a check, the sums were repeated with lines of half as many, and with a Fourier series that is smoother from one line to the next, each time with other random shifts. That changes the given tables of Seebeck coefficients and conductivities by 5% or less, with a coefficient's size taken as at least 86 μV/K and at most 500. Any that it changes by over 5%, or doesn't give, is null, as is an axis's coefficient wherever its conductivity is. So is any mass or power factor that rests on one, or itself changes by over 10%, or whose best doping isn't settled.", "A Seebeck coefficient is also null where the Fermi level would lie over 0.5 eV beyond the gap, which wasn't calculated.", "The remaining notes are on the crystal's structure and ground state.", "Learned potentials relaxed some other structures of this formula and put them higher, and DFT didn't calculate them, so one may still be lower."]}, "run_times": {"this_property": ["r²SCAN+SOC single point with band energies, 4 runs (28 atoms, 24 k-points): from 15 s (bands at 6 k-points) to 70 s (bands at 52 k-points) on 16 vCPUs, summing to 2.6 min.", "Gaussian-process model of a hybrid's correction to the bands, 3 runs: 1 to 2 s each on 4 vCPUs (Intel Xeon), summing to 5 s.", "HSE06+SOC single point with band energies, 4 runs (28 atoms, 12 k-points, light settings): from 50 s (bands at 6 k-points) to 67 s (bands at 9 k-points) on 32 vCPUs (AMD EPYC), summing to 4.1 min.", "r²SCAN+SOC single point with band energies, 2 runs (28 atoms, 24 k-points, bands at 72 k-points): 70 s to 3.2 min each on 16 vCPUs (Intel Xeon).", "BoltzTraP2, band interpolation and Boltzmann transport, 3 runs (28 atoms, 14 bands): from 16 s (219 irreducible k-points) to 20 s (151 irreducible k-points) on 4 vCPUs (Intel Xeon), summing to 54 s.", "BoltzTraP2, band interpolation and search for valleys (28 atoms, 14 bands, 81 irreducible k-points): 3 s on 4 vCPUs (Intel Xeon).", "Together these used 4.1 vCPU-hours."]}}